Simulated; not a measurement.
{"formula": "MgPd3In3", "space_group": "R-3m", "property": "orbital make-up of the electronic states", "method": {"name": "r²SCAN, with Löwdin's projections of the states", "program": "our DFT code", "known_error": "In our tests on 61 crystals, our DFT code and VASP agreed within 0.05 eV on a centre and 1 point on a share nine times in ten, but another choice of orbitals often changes a share by 10 to 60% of itself, and typically moves a centre by 0.1 eV, or by 0.3 for an early metal's d and 0.7 for a metal's p."}, "notes": ["Our DFT code projects the states on free atoms' orbitals, made orthogonal by Löwdin's method, and our own script averages over energy, so counts and shares are approximate.", "A shell's centre is the mean energy of the middle 80% of its filled states, over all its element's atoms, and its marks are the means around their 10% and 90% points. Its count includes its share of the bonds, so a formally empty shell has one too.", "Energies are from the Fermi level, and states are counted down to −12 eV, or −17 for In 5s and In 5p. A shell may have gaps between its marks, so its centre is a mean and needn't be a level. Weight in a distant band can pull a mark far out, and the centre too.", "Densities of states are of both spins, and are converged to about 5%, except beside narrow peaks and in dips. Those at the Fermi level are averaged over about 0.1 eV, so beside a steep edge they take in its tail.", "The rest of the states lies in shells that aren't named, such as most elements' outer s, or in no orbital, as between the atoms. Most metals' empty p shells aren't projected on, so their neighbours' counts and shares take in part of that weight.", "These states are calculated without spin–orbit coupling, which would split In 5p."], "values": {"filled_shells": {"Pd 4d": {"electrons_per_atom": 9.4, "centre_eV": -3.43, "lower_mark_eV": -4.8, "upper_mark_eV": -2.2}, "In 5s": {"electrons_per_atom": 1.1, "centre_eV": -6.28, "lower_mark_eV": -8.6, "upper_mark_eV": -1.8}, "In 5p": {"electrons_per_atom": 2.2, "centre_eV": -3.35, "lower_mark_eV": -7.0, "upper_mark_eV": -0.5}}, "states_at_the_fermi_level_per_eV_per_atom": 0.39, "mean_states_per_eV_per_atom_in_ranges_from_the_fermi_level": {"−1.5 to 0 eV": 0.43, "−0.3 to 0 eV": 0.44, "0 to 0.3 eV": 0.36, "0 to 1.5 eV": 0.29}, "shares_at_the_fermi_level_percent": {"In 5p": 51, "Pd 4d": 25, "In 5s": 10, "the rest": 14}, "states_at_the_fermi_level_per_eV_per_atom_of_its_element": {"Pd 4d": 0.23, "In 5s": 0.09, "In 5p": 0.46}}, "structure": {"cell": {"a": 9.116, "c": 5.548}, "sites": [["Mg", "3a", 0, 0, 0], ["Pd", "9d", 0.5, 0, 0.5], ["In", "9e", 0.5, 0, 0]], "relaxed_in": "r²SCAN", "starting_structure": "a calculated one from the Alexandria database"}, "ground_state": {"method": "r²SCAN", "program": "our DFT code", "energy_above_hull_meV_per_atom": 69, "magnetic_order": "none"}, "notes_on_the_results": {"notes": ["Within 1.5 eV of the Fermi level the density of states, per eV and atom and averaged over about 0.1 eV, is highest (0.63) at −1.35 eV. It stays above half of that from −1.48 to −0.93 eV. Within 1.5 eV of the Fermi level it is lowest (0.23) at +1.10 eV."]}, "run_times": {"this_property": ["Our DFT code, r²SCAN single point with density of states (7 atoms, 8×8×8 k-mesh, 15×15×15 k-mesh for the density of states): 19 s on 16 vCPUs (AMD EPYC)."]}}